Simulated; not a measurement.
{"material": "amorphous SiO₂/largely crystalline HfO₂ with an oxide layer of 75% Sr and 25% Ta", "family": "dipole layers between amorphous silica and largely crystalline hafnia", "design": {"dopant": "Sr", "codopant": "Ta", "share": 25}, "added_cations_1e14_per_cm2": {"Sr": 5.44, "Ta": 1.81}, "method": "Learned potentials made this structure. NEP89 quenched the two films, and PET-MAD relaxed them, and then, with every mass set to 25 u, melted the middle of the stack at 5000 K, held it at 3200 K for 4.5 ps, cooled it to 1400 K in 9 ps and then to 100 K, and relaxed it. r²SCAN at 500 eV (PAW, Γ point, dipole correction) then relaxed it for up to 12 steps, towards 0.12 eV/Å. Atoms tagged 0 stayed where the potentials put them, and those tagged 2 moved as one body. The undoped stacks' and crystalline oxides' values were calculated beforehand in the DFT code, with the same PAW files. A threshold shift is the vacuum step of a blank, which is the same stack with a layer of HfO₂, less this stack's.", "check_against_measurements": "This method missed its check: for six elements, differences between mean shifts were 0.32 V off, where 0.25 was allowed and predicting no change gives 0.44. That supports a large change's direction, and not its size. The other quantities are unchecked. Measured with Sr alone, in other stacks: the most negative of five caps of unknown dose (Kirsch et al., Applied Physics Letters, 2008), whose shifts were 0.25 to 0.6 V in size (Sivasubramani et al., VLSI Symposium 2007).", "limits": "There is no silicon channel, gate metal or fixed charge, and the layer was put at the interface by hand. The potentials have no explicit long-range electrostatics. PET-MAD's energies favour large dipoles more than r²SCAN's do, so it probably exaggerates differences between layers. The slab's free faces can set its gap. The melt's height is fixed by an assumed volume for each oxide, which the added thickness mostly repeats.", "note": "This is one small glass. Its step scatters from glass to glass by 0.6 to 1.2 V, depending on the layer, so only the mean of many is a prediction. A state's shares are as the DFT code divides it among the atoms, and another division would give other shares.", "zero_of_the_shifts": "The blank only adds HfO₂ to HfO₂, which should shift nothing, yet its vacuum step lies 0.26 ± 0.05 V from that of the stack with no layer, for an unknown cause. So the zero of these shifts is unsure by about that much, and those from the blank were mostly more negative than the measured ones.", "threshold_shift_of_all_cells_V": {"mean": -0.908, "standard_error": 0.078, "cells": 128, "mean_from_the_stack_with_no_layer": -0.643}, "r2SCAN": {"vacuum_step_hafnia_less_silica_eV": 0.735, "slab_gap_eV": 3.383, "highest_filled_state_shares": {"Si": 0.0, "O": 0.96, "Hf": 0.04, "Sr": 0.0, "Ta": 0.0}, "lowest_empty_state_shares": {"Si": 0.29, "O": 0.68, "Hf": 0.0, "Sr": 0.03, "Ta": 0.0}, "threshold_shift_V": -1.976, "largest_force_left_eV_per_angstrom": 0.077, "dopants": {"Sr": {"effective_coordination_number": 5.29, "oxygen_bond_angstrom": 2.527, "share_of_its_oxygens_on_Si": 0.56, "share_of_its_oxygens_on_Hf": 0.4}, "Ta": {"effective_coordination_number": 4.65, "oxygen_bond_angstrom": 1.914, "share_of_its_oxygens_on_Si": 0.2, "share_of_its_oxygens_on_Hf": 0.7}}, "Si_O_Si_bridges": 42, "oxygens_on_one_Si": 12, "O_O_bonds": 0}, "structure_from_the_learned_potentials": {"cell_angstrom": [10.5, 10.5, 29.0], "elements": "Si Si O O O O Si Si O Si Si Si O O Si O O O O O Si Si Si O Si Si O O Si Si O Si O O O O O Si Si O O O O O O O O O O O Si O Si O O O Si O O O Si O O O O O O O O Si Si O O O O O Hf Hf Hf O O O Hf O O O O O Hf O Hf O Hf O O O O Hf O O Hf O Hf Hf Hf O O Hf Hf O Hf O O O O O Hf O O O O O Hf Hf Hf O Hf O Hf O O O O O O Hf O O O O O Hf O Hf O O Sr O Sr O O O Sr O O O O Sr Ta Ta Sr Sr O", "tags": "1110111010001000001010101001111100010000111001100100101001011110011001011121111112121222212121211222122211121122221211122121211222111122222211211111111111111111111", "positions_angstrom": [[7.66, 10.297, 13.902], [8.129, 1.125, 9.24], [1.821, 5.638, 9.592], [2.651, 1.291, 7.243], [6.718, 9.8, 15.065], [7.916, 9.112, 12.711], [3.996, 9.291, 12.653], [8.625, 1.405, 6.134], [7.61, 5.15, 13.889], [2.862, 2.906, 7.174], [1.826, 6.92, 8.526], [10.411, 3.842, 6.084], [3.813, 1.631, 15.696], [6.499, 3.457, 7.407], [7.624, 4.631, 7.451], [4.256, 3.054, 6.252], [7.015, 5.874, 6.627], [8.949, 10.359, 5.711], [5.46, 9.306, 11.879], [7.37, 8.236, 5.585], [0.51, 1.616, 10.338], [3.783, 0.12, 7.281], [2.087, 4.029, 9.705], [3.461, 9.398, 6.25], [6.794, 8.388, 11.807], [7.291, 8.768, 8.792], [8.755, 1.414, 7.777], [1.448, 4.743, 12.684], [1.914, 3.283, 12.348], [7.854, 4.004, 10.376], [0.786, 2.108, 11.911], [6.364, 5.338, 12.788], [2.096, 7.242, 5.38], [6.136, 8.044, 7.902], [7.091, 1.838, 5.648], [2.887, 2.615, 13.454], [9.135, 4.276, 6.997], [0.604, 6.722, 5.868], [6.324, 7.329, 6.438], [3.176, 3.6, 8.632], [9.187, 0.073, 14.473], [1.554, 0.449, 9.921], [7.4, 2.428, 9.937], [7.843, 4.937, 9.015], [9.776, 2.42, 5.502], [7.383, 8.146, 10.286], [1.654, 8.329, 9.33], [1.421, 3.504, 6.667], [3.222, 7.095, 7.703], [9.153, 4.129, 11.275], [3.409, 7.758, 6.225], [8.639, 8.682, 7.833], [7.894, 5.836, 15.403], [4.869, 7.239, 5.716], [6.499, 6.883, 12.332], [10.0, 7.893, 5.603], [8.78, 8.806, 6.184], [3.012, 9.3, 11.328], [7.026, 10.352, 9.04], [9.067, 6.987, 15.168], [2.911, 1.258, 14.414], [5.01, 4.753, 13.345], [0.791, 3.022, 9.525], [5.224, 0.85, 7.056], [3.758, 9.966, 8.742], [1.446, 0.727, 14.76], [2.876, 3.471, 11.032], [0.204, 5.249, 5.247], [0.657, 6.54, 7.485], [2.528, 9.637, 9.825], [5.748, 2.313, 6.535], [9.499, 1.0, 10.188], [9.462, 2.34, 15.998], [6.102, 0.291, 17.999], [7.767, 2.346, 23.747], [8.856, 9.391, 19.923], [7.086, 6.017, 18.181], [4.705, 3.956, 19.517], [4.611, 7.549, 19.655], [8.974, 0.099, 17.634], [0.377, 4.357, 18.058], [2.517, 5.851, 23.741], [9.817, 7.473, 19.603], [10.209, 2.349, 23.69], [0.722, 2.348, 20.153], [7.769, 5.845, 23.742], [2.51, 9.35, 23.745], [10.162, 7.602, 21.734], [8.913, 7.598, 23.32], [0.994, 0.856, 17.9], [6.326, 9.346, 22.22], [6.043, 4.254, 18.073], [8.914, 0.595, 23.322], [3.619, 2.141, 19.274], [7.44, 4.093, 21.931], [1.555, 3.025, 16.045], [8.723, 5.65, 19.519], [3.661, 0.597, 23.32], [4.913, 0.596, 21.736], [7.442, 0.594, 21.934], [2.733, 2.051, 17.424], [4.913, 7.595, 21.733], [3.661, 7.599, 23.317], [3.663, 4.098, 23.322], [10.061, 0.695, 19.518], [1.352, 5.815, 16.234], [1.025, 7.436, 14.176], [1.077, 5.851, 22.214], [7.451, 9.342, 18.502], [6.081, 5.974, 20.034], [6.327, 5.845, 22.219], [7.441, 7.597, 21.932], [4.913, 4.096, 21.737], [10.164, 0.597, 21.734], [5.933, 7.801, 18.128], [10.21, 5.85, 23.687], [2.043, 5.747, 18.406], [3.177, 4.094, 17.912], [3.451, 0.063, 17.717], [2.191, 7.601, 21.926], [2.192, 0.6, 21.929], [3.542, 9.294, 19.864], [6.326, 2.343, 22.22], [10.343, 0.44, 16.057], [1.074, 9.351, 22.215], [5.952, 2.301, 20.104], [4.816, 0.502, 19.558], [10.205, 9.351, 23.69], [1.078, 2.349, 22.217], [2.516, 2.35, 23.746], [8.48, 7.641, 18.021], [6.578, 6.394, 16.087], [0.808, 5.844, 20.107], [3.178, 7.539, 17.947], [4.952, 9.346, 23.688], [8.914, 4.094, 23.318], [4.958, 2.346, 23.694], [4.959, 5.85, 23.693], [7.762, 9.346, 23.753], [2.192, 4.099, 21.931], [3.554, 5.772, 19.795], [9.893, 3.952, 19.73], [10.164, 4.095, 21.732], [2.074, 9.241, 18.366], [3.878, 8.158, 13.748], [8.832, 2.343, 19.259], [3.045, 5.88, 14.218], [0.847, 9.407, 19.956], [4.856, 9.038, 16.09], [0.852, 9.147, 16.375], [8.503, 4.858, 16.601], [6.626, 4.38, 11.44], [9.177, 2.525, 13.298], [7.181, 1.196, 13.183], [0.644, 7.419, 18.092], [10.118, 4.516, 14.447], [6.135, 9.338, 20.139], [9.976, 6.11, 12.646], [0.329, 7.387, 15.833], [10.47, 3.957, 16.151], [5.246, 2.348, 12.306], [7.306, 2.278, 17.394], [3.811, 0.28, 13.385]]}, "structure_after_r2SCAN": {"cell_angstrom": [10.5, 10.5, 29.0], "elements": "Si Si O O O O Si Si O Si Si Si O O Si O O O O O Si Si Si O Si Si O O Si Si O Si O O O O O Si Si O O O O O O O O O O O Si O Si O O O Si O O O Si O O O O O O O O Si Si O O O O O Hf Hf Hf O O O Hf O O O O O Hf O Hf O Hf O O O O Hf O O Hf O Hf Hf Hf O O Hf Hf O Hf O O O O O Hf O O O O O Hf Hf Hf O Hf O Hf O O O O O O Hf O O O O O Hf O Hf O O Sr O Sr O O O Sr O O O O Sr Ta Ta Sr Sr O", "tags": "1110111010001000001010101001111100010000111001100100101001011110011001011121111112121222212121211222122211121122221211122121211222111122222211211111111111111111111", "positions_angstrom": [[7.48, 10.136, 13.833], [8.109, 1.115, 9.227], [1.837, 5.642, 9.581], [2.651, 1.291, 7.243], [6.565, 9.742, 15.061], [7.684, 8.882, 12.725], [3.867, 9.218, 12.559], [8.625, 1.405, 6.134], [7.409, 5.049, 13.664], [2.862, 2.906, 7.174], [1.826, 6.92, 8.526], [10.411, 3.842, 6.084], [3.622, 1.435, 15.632], [6.499, 3.457, 7.407], [7.624, 4.631, 7.451], [4.256, 3.054, 6.252], [7.015, 5.874, 6.627], [8.949, 10.359, 5.711], [5.3, 9.22, 11.73], [7.37, 8.236, 5.585], [0.478, 1.631, 10.283], [3.783, 0.12, 7.281], [2.072, 4.023, 9.704], [3.461, 9.398, 6.25], [6.604, 8.258, 11.724], [7.291, 8.768, 8.792], [8.755, 1.414, 7.777], [1.408, 4.727, 12.638], [1.839, 3.252, 12.336], [7.749, 3.946, 10.331], [0.727, 2.088, 11.849], [6.133, 5.223, 12.622], [2.096, 7.242, 5.38], [6.136, 8.044, 7.902], [7.091, 1.838, 5.648], [2.747, 2.507, 13.433], [9.135, 4.276, 6.997], [0.604, 6.722, 5.868], [6.324, 7.329, 6.438], [3.176, 3.6, 8.632], [9.041, -0.11, 14.277], [1.52, 0.477, 9.826], [7.325, 2.393, 9.85], [7.843, 4.937, 9.015], [9.776, 2.42, 5.502], [7.34, 8.102, 10.253], [1.591, 8.366, 9.221], [1.421, 3.504, 6.667], [3.222, 7.095, 7.703], [9.035, 4.011, 11.238], [3.409, 7.758, 6.225], [8.639, 8.682, 7.833], [7.647, 5.676, 15.195], [4.869, 7.239, 5.716], [6.175, 6.757, 12.122], [10.0, 7.893, 5.603], [8.78, 8.806, 6.184], [2.851, 9.251, 11.267], [7.026, 10.352, 9.04], [8.818, 6.823, 14.942], [2.732, 1.105, 14.332], [4.801, 4.609, 13.196], [0.762, 3.039, 9.47], [5.224, 0.85, 7.056], [3.758, 9.966, 8.742], [1.302, 0.467, 14.61], [2.821, 3.415, 11.02], [0.204, 5.249, 5.247], [0.657, 6.54, 7.485], [2.467, 9.649, 9.766], [5.748, 2.313, 6.535], [9.467, 1.0, 10.173], [9.164, 2.124, 15.813], [5.785, 0.024, 17.801], [7.41, 2.062, 23.528], [8.5, 9.113, 19.718], [6.772, 5.747, 17.954], [4.422, 3.713, 19.302], [4.293, 7.285, 19.436], [8.701, -0.163, 17.42], [0.095, 4.041, 17.88], [2.16, 5.566, 23.522], [9.489, 7.208, 19.397], [9.851, 2.064, 23.471], [0.365, 2.073, 19.937], [7.412, 5.56, 23.523], [2.153, 9.065, 23.526], [9.805, 7.317, 21.514], [8.556, 7.313, 23.101], [0.699, 0.616, 17.754], [5.969, 9.061, 22.001], [5.761, 3.98, 17.824], [8.557, 0.31, 23.103], [3.287, 1.906, 19.135], [7.082, 3.808, 21.712], [1.247, 2.718, 15.866], [8.391, 5.381, 19.272], [3.303, 0.313, 23.101], [4.555, 0.312, 21.516], [7.084, 0.309, 21.715], [2.421, 1.816, 17.307], [4.556, 7.311, 21.514], [3.303, 7.314, 23.098], [3.306, 3.814, 23.103], [9.716, 0.431, 19.321], [1.019, 5.537, 16.078], [0.857, 7.255, 14.14], [0.72, 5.566, 21.995], [7.141, 9.073, 18.28], [5.74, 5.676, 19.79], [5.97, 5.56, 22.0], [7.083, 7.313, 21.713], [4.555, 3.812, 21.518], [9.807, 0.313, 21.515], [5.625, 7.535, 17.905], [9.852, 5.565, 23.468], [1.726, 5.468, 18.233], [2.904, 3.849, 17.707], [3.139, -0.165, 17.576], [1.833, 7.317, 21.707], [1.834, 0.316, 21.71], [3.203, 9.014, 19.678], [5.968, 2.059, 22.001], [10.121, 0.258, 15.916], [0.717, 9.066, 21.996], [5.63, 2.029, 19.872], [4.495, 0.248, 19.369], [9.847, 9.066, 23.47], [0.72, 2.065, 21.998], [2.158, 2.065, 23.527], [8.188, 7.385, 17.777], [6.29, 6.163, 15.846], [0.456, 5.578, 19.891], [2.856, 7.276, 17.731], [4.594, 9.061, 23.469], [8.556, 3.81, 23.098], [4.6, 2.061, 23.475], [4.602, 5.565, 23.474], [7.405, 9.062, 23.534], [1.834, 3.815, 21.712], [3.222, 5.515, 19.603], [9.539, 3.668, 19.52], [9.806, 3.811, 21.513], [1.769, 8.986, 18.203], [3.749, 8.079, 13.644], [8.487, 2.071, 19.017], [2.94, 5.817, 14.257], [0.484, 9.111, 19.739], [4.594, 8.994, 15.957], [0.554, 8.94, 16.247], [8.273, 4.687, 16.36], [6.448, 4.282, 11.285], [9.037, 2.268, 13.116], [6.995, 1.0, 13.055], [0.336, 7.142, 17.888], [9.908, 4.24, 14.215], [5.79, 9.056, 19.91], [9.851, 5.977, 12.59], [0.036, 7.175, 15.746], [10.205, 3.73, 15.954], [5.085, 2.228, 12.276], [6.973, 1.968, 17.12], [3.702, 0.204, 13.28]]}, "run_times": ["melt and quench of 2 cells with the learned potential PET-MAD, 64 runs (163 atoms): 2,571 to 5,003 s each on 4 vCPUs (AMD EPYC, Intel Xeon).", "r²SCAN relaxation, 128 runs (163 atoms): 130 to 856 s each on 16 vCPUs (AMD EPYC, Intel Xeon).", "HSE06 single point, 4 runs (163 atoms): 419 to 709 s each on 16 vCPUs (AMD EPYC, Intel Xeon)."]}